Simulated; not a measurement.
{"formula": "Ti3GeC2", "space_group": "P6_3/mmc", "property": "the optical frequencies, with the atoms that move in each", "method": {"name": "lattice dynamics at Γ, starting from the crystal as relaxed in r²SCANh", "program": "our DFT code", "run_in": "r²SCANh", "as_run": ["Our DFT code calculated the vibrations at Γ from displacements in r²SCANh, for the relaxed crystal, in its magnetic order. No second code here has checked a metal's vibrations in a hybrid."], "in_general": "The harmonic frequencies at the zone centre of the primitive cell are calculated in the ground state's own method and magnetic order, for a metal or an insulator. They leave out the longitudinal shift, anharmonicity and the rest of the zone, so they can't show that a crystal is stable. Against 15 or more crystals' measurements, r²SCAN's and HSE06's highest frequency was typically 2 or 3% off, more if soft. Our DFT code gives the force constants, or VASP the forces on displaced atoms, from which our own scripts take them. The scripts impose the crystal's symmetry and the acoustic sum rule, and find the modes."}, "values": {"lowest_optical_vibration_at_Γ_in_cm⁻¹": 86, "highest_vibration_at_Γ_without_the_longitudinal_shift_in_cm⁻¹": 691}, "structure": {"cell": {"a": 3.082, "c": 17.761}, "sites": [["Ti", "2a", 0, 0, 0], ["Ti", "4f", "1/3", "2/3", 0.1328], ["Ge", "2b", 0, 0, 0.25], ["C", "4f", "1/3", "2/3", 0.572]], "relaxed_in": "r²SCANh", "starting_structure": "a calculated one from the Materials Project"}, "notes_on_the_results": {"notes": ["Our DFT code calculated the vibrations at Γ from displacements in r²SCANh, for the relaxed crystal, in its magnetic order. No second code here has checked a metal's vibrations in a hybrid.", "Optical vibrations at Γ in cm⁻¹, each with the element that has the largest share of its kinetic energy: 86 (×2, 86% Ti), 92 (×2, 88% Ge), 126 (×2, 69% Ge), 135 (86% Ti), 160 (76% Ge), 188 (×2, 82% Ti), 190 (×2, 93% Ti), 246 (66% Ge), 275 (×2, 99% Ti), 278 (×2, 100% Ti), 284 (94% Ti), 294 (73% Ti), 404 (96% Ti), 415 (92% Ti), 565 (82% C), 578 (83% C), 625 (×2, 86% C), 626 (×2, 86% C), 626 (×2, 93% C), 628 (×2, 93% C), 674 (95% C), 691 (94% C).", "Each element's frequency in cm⁻¹, if one of its atoms moved in every primitive cell, all in step, with the other atoms held, as a root mean square over sites and directions: Ti 283, Ge 149 and C 596. That leaves out the forces between an atom and its own copies, the nearest 3.1 Å away, so an atom that moved alone could be far faster. The root mean square of all the frequencies at Γ, with the three acoustic ones as zero, is 403 cm⁻¹."]}, "run_times": {"this_calculation": ["Our DFT code, r²SCANh finite-difference Γ-point phonons with their ground state (12 atoms, 768 k-points, spin-polarised): 64 min on 32 vCPUs (AMD EPYC).", "Our DFT code, r²SCAN single point with band energies (12 atoms, 507 k-points, bands at 153 k-points): 6 s on 16 vCPUs (AMD EPYC).", "Together these used 34 vCPU-hours."]}}